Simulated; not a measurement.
{"formula": "PbO2", "space_group": "C2/m", "property": "Seebeck coefficient against doping and temperature", "of": {"carriers": "electrons"}, "method": {"name": "Boltzmann equation at a constant relaxation time, on r²SCAN's bands with spin–orbit coupling", "program": "The DFT code and BoltzTraP2 26.3.1", "known_error": "In our tests on six undoped semimetals at 300 K, it had the wrong sign in four, and missed the measured coefficients by 9 to 177 μV/K. In later tests with the DFT code on ScAs and WSi₂, whose bands overlap by over 1 eV, it had the right signs, and missed their small coefficients by up to 7 μV/K. In our tests on 18 doped crystals with gaps under 1 eV in r²SCAN, it missed 76 measured coefficients by 24 μV/K in the median, and nine in ten by under 100."}, "notes": ["BoltzTraP2 interpolated the bands from 289 k-points that symmetry leaves distinct, and misses further points near the edges by about 1 meV.", "The undoped values hang on the gap, and the coefficient above all on the assumption that electrons and holes have the same relaxation time.", "Each mass is that of one parabolic band with as many electrons and the same conductivity or Seebeck coefficient. Those are of the electrons alone, and count the undoped crystal's own among them.", "The values without an axis are for grains of all orientations side by side. In so low a symmetry the axes are the conductivity's principal ones, which are found anew at each doping and temperature.", "While one sign of carrier conducts, the coefficient depends on how the relaxation time changes with energy, and not on its length. The second set of values has scattering in proportion to the density of states, which in doped crystals missed measurements by more, nearly always falling short, and sometimes had the wrong sign.", "Doping only moves the Fermi level in the static crystal's bands, which is crude at 10²¹ per cm³. Phonon drag and polarons are left out, and whether the crystal can be so doped or so heated isn't calculated."], "caution": "Some of these results are doubtful; see the notes after them.", "structure": {"cell": {"a": 15.581, "b": 3.396, "c": 5.018, "beta": 95.19}, "sites": [["Pb", "2a", 0, 0, 0], ["Pb", "4i", 0.3413, 0, 0.4544], ["O", "4i", 0.0903, 0, 0.351], ["O", "4i", 0.2335, 0, 0.7183], ["O", "4i", 0.4302, 0, 0.149]], "relaxed_in": "r²SCAN", "starting_structure": "a calculated one from the Open Quantum Materials Database"}, "values": {"net_doping_per_cm3": [1e+18, 1e+19, 1e+20, 1e+21], "seebeck_coefficient_microvolt_per_K": {"300 K": [-163, -122, -32, null], "600 K": [-111, -114, -64, null], "900 K": [-101, -102, -86, null]}, "seebeck_coefficient_with_scattering_by_density_of_states_microvolt_per_K": {"300 K": [-163, -88, -15, null], "600 K": [-108, -98, -32, null], "900 K": [-87, -83, -48, null]}, "seebeck_coefficient_by_axis_microvolt_per_K": {"best conducting": {"300 K": [-142, -117, -33, null], "600 K": [-88, -97, -66, null], "900 K": [-81, -84, -89, null]}, "second": {"300 K": [-174, -124, -31, null], "600 K": [-120, -120, -60, null], "900 K": [-108, -108, -81, null]}, "third": {"300 K": [-181, -124, -33, null], "600 K": [-132, -128, -65, null], "900 K": [-118, -117, -90, null]}}, "conductivity_over_relaxation_time_1e18_per_ohm_m_s": {"300 K": [0.42, 1.3, 11, null], "600 K": [2.4, 2.8, 10, null], "900 K": [5.6, 5.9, 11, null]}, "conductivity_over_relaxation_time_by_axis_1e18_per_ohm_m_s": {"best conducting": {"300 K": [0.51, 1.5, 12, null], "600 K": [2.8, 3.2, 11, null], "900 K": [6.2, 6.5, 12, null]}, "second": {"300 K": [0.43, 1.3, 11, null], "600 K": [2.6, 3.0, 11, null], "900 K": [6.1, 6.4, 11, null]}, "third": {"300 K": [0.33, 1.0, 8.8, null], "600 K": [1.9, 2.3, 8.7, null], "900 K": [4.6, 4.8, 9.2, null]}}, "undoped_seebeck_coefficient_microvolt_per_K": {"300 K": -158, "600 K": -110, "900 K": -101}, "undoped_seebeck_coefficient_with_scattering_by_density_of_states_microvolt_per_K": {"300 K": -174, "600 K": -110, "900 K": -87}, "undoped_seebeck_coefficient_by_axis_microvolt_per_K": {"best conducting": {"300 K": -130, "600 K": -87, "900 K": -80}, "second": {"300 K": -172, "600 K": -119, "900 K": -108}, "third": {"300 K": -183, "600 K": -133, "900 K": -118}}, "undoped_conductivity_over_relaxation_time_1e18_per_ohm_m_s": {"300 K": 0.37, "600 K": 2.4, "900 K": 5.6}, "undoped_conductivity_over_relaxation_time_by_axis_1e18_per_ohm_m_s": {"best conducting": {"300 K": 0.45, "600 K": 2.8, "900 K": 6.2}, "second": {"300 K": 0.37, "600 K": 2.5, "900 K": 6.1}, "third": {"300 K": 0.28, "600 K": 1.9, "900 K": 4.6}}, "undoped_carriers_of_each_sign_per_cm3": {"300 K": 2.7e+18, "600 K": 1.9e+19, "900 K": 4.9e+19}, "fermi_level_above_the_conduction_band_bottom_eV": {"300 K": [0.02, 0.07, 0.32, null], "600 K": [0.09, 0.11, 0.32, null], "900 K": [0.18, 0.19, 0.32, null]}, "conductivity_mass_in_electron_masses": {"300 K": [0.23, 0.23, 0.27, null], "600 K": [0.24, 0.24, 0.27, null], "900 K": [0.26, 0.26, 0.28, null]}, "seebeck_mass_in_electron_masses": {"300 K": [0.22, 0.22, 0.23, null], "600 K": [0.23, 0.23, 0.24, null], "900 K": [0.23, 0.23, 0.24, null]}, "highest_power_factor_over_relaxation_time_1e10_W_per_m_K2_s": {"300 K": 1.9, "600 K": 4.7, "900 K": 8.1}, "doping_at_that_power_factor_per_cm3": {"300 K": 1e+19, "600 K": 5e+19, "900 K": 1e+20}, "seebeck_coefficient_at_that_power_factor_microvolt_per_K": {"300 K": -116, "600 K": -93, "900 K": -86}, "with_a_coefficient_of_at_least_100_microvolt_per_K": {"highest_power_factor_over_relaxation_time_1e10_W_per_m_K2_s": {"600 K": 4.7, "900 K": 7.3}, "doping_at_that_power_factor_per_cm3": {"600 K": 4e+19, "900 K": 4e+19}, "seebeck_coefficient_at_that_power_factor_microvolt_per_K": {"600 K": -100, "900 K": -100}}, "gap_of_these_bands_eV": 0.09}, "ground_state": {"method": "r²SCAN", "program": "dft", "energy_above_hull_meV_per_atom": 45, "magnetic_order": "none"}, "notes_on_the_results": {"notes": ["The undoped crystal's own electrons and holes change the coefficient by 10 μV/K or more up to 10¹⁸ per cm³ at 300 K, up to 10¹⁹ at 600 K and up to 10¹⁹ at 900 K, and the second set's often at heavier doping and lower temperature too. Those values hang on the gap, and on giving electrons and holes the same relaxation time. r²SCAN usually makes a gap too narrow. HSE06 gives these bands a gap of 0.77 eV.", "The bands have a gap of 0.09 eV, against a gap of 0.07 eV without spin–orbit coupling. A narrow gap or an overlap can change much with the method, and these results with it.", "Within 0.3 eV of their bottom, the conduction bands have minima at Γ (one valley).", "A null Seebeck coefficient at one doping is where the Fermi level would lie over 0.5 eV beyond the gap, which wasn't calculated.", "The highest power factor is sought among the dopings of 10¹⁷ to 10²¹ per cm³ that give the coefficient the carriers' own sign, and leave the Fermi level within 0.5 eV of the gap. At 600 and 900 K its coefficient is under 100 μV/K in size, so the carriers' own conduction of heat would leave a poor thermoelectric.", "The remaining notes are on the crystal's structure and ground state.", "The crystal's relaxation moved far from the starting structure.", "The crystal lies 45 meV per atom above another structure of this formula, a measured one (COD 9014175) in space group P4_2/mnm.", "In r²SCAN, a gap as narrow as this crystal's is often half the real one, or less."]}, "run_times": {"this_property": ["r²SCAN+SOC single point with band energies, 4 runs (9 atoms, 384 k-points): from 20 s (bands at 42 k-points) to 39 s (bands at 86 k-points) on 16 vCPUs (Intel Xeon), summing to 2.0 min.", "BoltzTraP2, band interpolation and Boltzmann transport (9 atoms, 9 bands, 289 irreducible k-points): 19 s on 4 vCPUs (AMD EPYC).", "BoltzTraP2, band interpolation and search for valleys (9 atoms, 9 bands, 289 irreducible k-points): 14 s on 4 vCPUs (AMD EPYC).", "Together these used 34 vCPU-minutes."]}}